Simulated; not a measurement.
{"formula": "CsGaCl3", "space_group": "P-1", "property": "refractive index and optical absorption", "method": {"name": "r²SCAN+rVV10 by independent particles, moved to HSE06's gap, without excitons, local fields, phonons or spin–orbit coupling", "program": "dft", "known_error": "In our tests on 54 crystals with direct gaps over 1.2 eV, it missed the refractive index measured below the gap by 3% on average, while Abbe numbers were about a quarter too high, and absorption near the edge was often only half the measured."}, "notes": ["The onsets rest on HSE06's gap, which is too narrow in such halides, and leave out excitons, which lower a real edge and so take back part of that error. In our tests on five, that gap lay from 1.5 eV under the measured edge of absorption to 0.3 above it.", "Coordinates of k are in the reciprocal axes of the conventional cell.", "The remaining notes are on the crystal's structure and ground state.", "The gap of a halide in r²SCAN+rVV10 is typically 25 to 35% too narrow, by our tests."], "structure": {"cell": {"a": 5.781, "b": 7.229, "c": 8.168, "alpha": 66.99, "beta": 82.31, "gamma": 87.09}, "sites": [["Cs", "2i", 0.2511, 0.1916, 0.1731], ["Ga", "2i", 0.073, 0.3961, 0.6374], ["Cl", "2i", 0.1957, 0.7356, 0.12], ["Cl", "2i", 0.2644, 0.1205, 0.6352], ["Cl", "2i", 0.2922, 0.5689, 0.7337]], "relaxed_in": "r²SCAN+rVV10", "starting_structure": "a guess, made by putting other elements into another crystal's structure, and relaxing or resizing it with learned potentials"}, "values": {"refractive_index_at_long_wavelengths": 1.73, "electronic_permittivity": 2.99, "refractive_index_at_589_nm": 1.76, "refractive_index_at_589_nm_by_polarisation": {"at 19° from a": 1.74, "at 25° from b": 1.76, "at 50° from c": 1.77}, "birefringence_at_long_wavelengths": 0.022, "birefringence_at_589_nm": 0.029, "abbe_number": 34, "onset_of_direct_absorption_at_1_per_μm_eV": 5.06, "onset_above_band_gap_eV": 0.03, "onset_of_direct_absorption_at_10_per_μm_eV": 5.15, "direct_absorption_at_589_nm_per_μm": 0, "efficiency_of_an_ideal_solar_cell_0.5_μm_thick_by_direct_absorption_percent": 0.0}, "ground_state": {"method": "r²SCAN+rVV10", "program": "dft", "energy_above_hull_meV_per_atom": 0, "magnetic_order": "none"}, "notes_on_the_results": {"notes": ["Every transition is moved up by 0.70 eV, which makes the least direct gap 5.06 eV, as in HSE06. The band gap in HSE06 is 5.03 eV, and without phonons nothing is absorbed between the two.", "The transition across r²SCAN+rVV10's least direct gap, at the zone-boundary point k = (0, 0, 0.5), is allowed: its Kane energy 2|p|²/m is 2.42 eV, as a mean over polarisations.", "Some polarisation reaches 1 per μm at 5.06 eV, and each has done so by 5.91 eV. But they don't all reach it at once until 6.09 eV.", "Up to 12 eV, the mean ε₂, smoothed by 0.1 eV, has 5 peaks, of which the lowest in energy and the most prominent are 1.9 at 5.6 eV, 2.4 at 6.3 eV, 3.8 at 8.2 eV and 3.8 at 9.0 eV."]}, "run_times": {"this_property": ["HSE06 single point with band energies (10 atoms, 24 k-points, bands at 5 k-points): 14 s on 16 vCPUs (AMD EPYC).", "r²SCAN+rVV10 single point with independent-particle optics (10 atoms, 60 k-points, 98 bands, k·p interpolation between the k-points): 43 s on 4 vCPUs (AMD EPYC).", "r²SCAN+rVV10 single point with independent-particle optics (10 atoms, 60 k-points, 1 k-point for the optics, 27 empty bands): 25 s on 4 vCPUs (AMD EPYC).", "Together these used 8.3 vCPU-minutes."]}}